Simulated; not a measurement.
{"formula": "GdRh2Si2", "space_group": "I4/mmm", "property": "relaxed structure and ground state", "method": {"name": "BLYP", "program": "dft", "in_general": "The crystal is relaxed with density functional theory in a plane-wave PAW code, using BLYP, a GGA functional, with spin. DFT starts from a learned potential's guess (PET-MAD or PET-OMat) where that lies near the starting structure, and from the starting structure too where the guess goes far. A few collinear magnetic orders are tried wherever a moment survives, and the relaxation keeps the starting symmetry unless such an order lowers it. All this is at 0 K, for perfectly ordered crystals, without zero-point energy, spin–orbit coupling, a Hubbard U or long-range dispersion forces."}, "structure": {"cell": {"a": 4.147, "c": 10.164}, "sites": [["Gd", "2a", 0, 0, 0], ["Rh", "4d", 0, 0.5, 0.25], ["Si", "4e", 0, 0, 0.3762]], "relaxed_in": "BLYP", "starting_structure": "a calculated one from the Materials Project", "before_relaxation": {"space_group": "I4/mmm", "cell": {"a": 4.054, "c": 10.013}, "sites": [["Gd", "2a", 0, 0, 0], ["Rh", "4d", 0, 0.5, 0.25], ["Si", "4e", 0, 0, 0.3769]]}}, "values": {"volume_Å3_per_atom": 17.48, "density_g_per_cm3": 7.97, "formation_energy_eV_per_atom": -0.972, "band_gap_eV": 0.0, "magnetic_order": "antiferromagnetic", "net_spin_moment_μB_per_formula_unit": 0.0, "largest_atomic_spin_moment_μB": 6.98}, "notes_on_the_results": {"notes": ["Relaxed GdRh₂Si₂: space group I4/mmm, 5 atoms in the primitive cell, 17.48 Å³ per atom, 7.97 g/cm³", "Neighbours: Gd has 8 Si at 3.19 Å and 8 Rh at 3.28 Å [2 more Si at 3.82 Å]. Rh has 4 Si at 2.44 Å, 4 Rh at 2.93 Å and 4 Gd at 3.28 Å. Si has 4 Rh at 2.44 Å, 1 Si at 2.52 Å and 4 Gd at 3.19 Å [1 more Gd at 3.82 Å].", "Formation energy: −0.972 eV per atom, from hcp Gd (space group P6_3/mmc, antiferromagnetic in BLYP, unlike the real metal), fcc Rh (space group Fm-3m) and Si (space group Fd-3m).", "Magnetism: antiferromagnetic, with no net moment. Spins are parallel out to 4.15 Å, and opposed in 2/3 of the Gd–Gd pairs at 5.87 Å and in 4/5 at 8.29 Å. The spins form alternating (001) layers, 5.1 Å apart. The moments within atomic spheres, whose radii are about 0.4 of each atom's shortest bond and so grow with it, are Gd ±6.98 μB.", "This is the lowest state found from four collinear starts. On the structure relaxed from parallel spins, rougher runs with fewer k-points give the states these energies in meV per Gd, by the share of Gd–Gd pairs that are opposed: this order (none at 4.15 Å and 2/3 at 5.87 Å), −16.8; all at 4.15 Å and 1/3 at 5.87 Å, −3.9; parallel, 0; half at 4.15 Å and 2/3 at 5.87 Å, +1.7. With the full k-points, and relaxed only where that promised a gain, this state lies 13.7 meV per Gd below parallel spins. Relaxing this order promised next to no gain, so its structure is the one to which the parallel start relaxed.", "Band gap (BLYP): none, so it is a metal. The density of states at the Fermi level, averaged over about 0.1 eV, is 0.46 per eV per atom."]}, "run_times": {"this_calculation": ["BLYP single point, 9 runs (spin-polarised): from 4 s (5 atoms, 128 k-points) to 13 s (10 atoms, 288 k-points, light settings) on 4 vCPUs (AMD EPYC), summing to 63 s.", "BLYP relaxation (5 atoms, 512 k-points, spin-polarised, 7 steps): 10 s on 4 vCPUs (AMD EPYC).", "BLYP single point with band energies (10 atoms, 486 k-points, bands at 126 k-points, spin-polarised): 25 s on 16 vCPUs (Intel Xeon).", "Together these used 12 vCPU-minutes."]}}